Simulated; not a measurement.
{"material": "amorphous In₀.₇La₀.₃O₁.₅ on 4H-SiC", "family": "amorphous insulators on GaN and silicon carbide", "design": {"channel": "4H-SiC", "host": "In", "guest": "La", "share": 0.3, "nitrogen": 0}, "what": "one periodic stack of amorphous In₀.₇La₀.₃O₁.₅ and 4H-SiC(0001), with two interfaces", "formula": "In28La12C120H24O72Si120", "method": "Quenched from the melt with the learned potential PET-MAD, and partly relaxed in r²SCAN with the channel's inner planes held. The barriers use this stack's line-up, HSE06 edges for the channel, and dielectric-dependent PBE0 edges for the vibrating glass. The channel is two mirrored halves, whose backs are capped with hydrogen and face each other across a gap.", "check_against_measurements": {"summary": "Barriers for holes were compared with 18 photoemission values from three groups, mostly of simple oxides on GaN. A change of insulator within one group's values was 0.63 eV off, against 1.03 eV for predicting no change, but among the metal oxides alone it was hardly better than predicting no change. Barriers for electrons failed the same check (1.6 eV off, no better than no change), and oxynitrides, the interface's own dipole and the other properties are unchecked.", "properties": {"barrier for holes": {"bar": "missed, with an error in a change of 0.63 eV, where 0.5 was allowed and predicting no change gives 1.03", "least_change_taken_as_resolved": "0.65 eV"}}, "failed": {"barrier for electrons": "an error in a change of 1.63 eV, against a bar of 0.50 and 1.60 for predicting no change"}}, "known_limit": "Against 12 measured cases on GaN and SiC, ten of this method's conduction edges were within about 0.8 eV, as often high as low. MgO's was about 3 eV too low, and that of an oxide of Al and Ti 1.5 eV too high. So a change in the barrier for electrons between insulators was no better than predicting none.", "caveats": ["By our own rule, a cell is partly crystallised if its cations' strongest Bragg peak is over half a perfect crystal's. Glassy ones have 0.15 to 0.4 of it, and some lie between.", "The hybrid's gaps of these glasses can miss those of real films by about 2 eV either way. Silica's is 9.9 eV against a measured 8.9 (Afanas'ev and Stesmans, 2000), and MgO's barriers on GaN are 2.3 eV for holes and 0.1 for electrons, against a measured 1.2 and 2.8 (Supardan and colleagues, 2019)."], "quench_ps": 13.8, "partly_crystallised": false, "strongest_bragg_peak_of_the_cations": 0.39, "barriers_ev": {"electrons": -1.383, "holes": 1.567}, "r2scan_gap_at_one_k_point_ev": 1.942, "largest_force_left_ev_angstrom": 0.148, "structure_from_learned_potential": {"lattice_angstrom": [[9.228, 5.328, 0.0], [-9.228, 5.328, 0.0], [0.0, 0.0, 45.309]], "sites_fractional": [["Si", 0.996, 0.5013, 0.6052], ["Si", 0.1649, 0.8347, 0.6047], ["Si", 0.9997, 0.0026, 0.605], ["Si", 0.1661, 0.334, 0.6046], ["Si", 0.3333, 0.6686, 0.6045], ["Si", 0.3334, 0.1685, 0.6045], ["Si", 0.5007, 0.5014, 0.6043], ["Si", 0.6663, 0.8347, 0.6049], ["Si", 0.4991, 0.0001, 0.6055], ["Si", 0.6663, 0.3347, 0.6061], ["Si", 0.8322, 0.6681, 0.6058], ["Si", 0.8312, 0.1676, 0.605], ["C", 0.1651, 0.6676, 0.5915], ["C", 0.3328, 0.0006, 0.5915], ["C", 0.1664, 0.168, 0.5908], ["C", 0.3329, 0.5012, 0.5911], ["C", 0.4997, 0.8345, 0.591], ["C", 0.5, 0.3344, 0.5913], ["C", 0.6663, 0.6685, 0.5912], ["C", 0.8329, 0.0017, 0.5914], ["C", 0.6653, 0.1669, 0.5915], ["C", 0.8317, 0.5013, 0.5912], ["C", 0.9994, 0.8354, 0.5914], ["C", 0.9985, 0.3346, 0.5916], ["Si", 0.1661, 0.6667, 0.5495], ["Si", 0.3333, 1.0, 0.5494], ["Si", 0.1666, 0.1669, 0.5492], ["Si", 0.3332, 0.5002, 0.5493], ["Si", 0.5, 0.8335, 0.5493], ["Si", 0.5002, 0.3335, 0.5495], ["Si", 0.6667, 0.667, 0.5495], ["Si", 0.8332, 0.0003, 0.5494], ["Si", 0.6664, 0.1667, 0.5496], ["Si", 0.8329, 0.5001, 0.5496], ["Si", 0.9999, 0.8336, 0.5495], ["Si", 0.9994, 0.3335, 0.5495], ["C", 0.1667, 0.5, 0.5355], ["C", 0.3333, 0.8333, 0.5355], ["C", 0.1667, 1.0, 0.5355], ["C", 0.3333, 0.3333, 0.5355], ["C", 0.5, 0.6667, 0.5355], ["C", 0.5, 0.1667, 0.5355], ["C", 0.6667, 0.5, 0.5355], ["C", 0.8333, 0.8333, 0.5355], ["C", 0.6667, 1.0, 0.5355], ["C", 0.8333, 0.3333, 0.5355], ["C", 0.0, 0.6667, 0.5355], ["C", 0.0, 0.1667, 0.5355], ["Si", 0.1667, 0.5, 0.4937], ["Si", 0.3333, 0.8333, 0.4937], ["Si", 0.1667, 1.0, 0.4937], ["Si", 0.3333, 0.3333, 0.4937], ["Si", 0.5, 0.6667, 0.4937], ["Si", 0.5, 0.1667, 0.4937], ["Si", 0.6667, 0.5, 0.4937], ["Si", 0.8333, 0.8333, 0.4937], ["Si", 0.6667, 1.0, 0.4937], ["Si", 0.8333, 0.3333, 0.4937], ["Si", 0.0, 0.6667, 0.4937], ["Si", 0.0, 0.1667, 0.4937], ["C", 0.1667, 0.6667, 0.4798], ["C", 0.3333, 0.0, 0.4798], ["C", 0.1667, 0.1667, 0.4798], ["C", 0.3333, 0.5, 0.4798], ["C", 0.5, 0.8333, 0.4798], ["C", 0.5, 0.3333, 0.4798], ["C", 0.6667, 0.6667, 0.4798], ["C", 0.8333, 0.0, 0.4798], ["C", 0.6667, 0.1667, 0.4798], ["C", 0.8333, 0.5, 0.4798], ["C", 0.0, 0.8333, 0.4798], ["C", 0.0, 0.3333, 0.4798], ["Si", 0.1667, 0.6667, 0.4381], ["Si", 0.3333, 0.0, 0.4381], ["Si", 0.1667, 0.1667, 0.4381], ["Si", 0.3333, 0.5, 0.4381], ["Si", 0.5, 0.8333, 0.4381], ["Si", 0.5, 0.3333, 0.4381], ["Si", 0.6667, 0.6667, 0.4381], ["Si", 0.8333, 0.0, 0.4381], ["Si", 0.6667, 0.1667, 0.4381], ["Si", 0.8333, 0.5, 0.4381], ["Si", 0.0, 0.8333, 0.4381], ["Si", 0.0, 0.3333, 0.4381], ["C", 1.0, 0.5, 0.4243], ["C", 0.1667, 0.8333, 0.4243], ["C", 0.0, 0.0, 0.4243], ["C", 0.1667, 0.3333, 0.4243], ["C", 0.3333, 0.6667, 0.4243], ["C", 0.3333, 0.1667, 0.4243], ["C", 0.5, 0.5, 0.4243], ["C", 0.6667, 0.8333, 0.4243], ["C", 0.5, 1.0, 0.4243], ["C", 0.6667, 0.3333, 0.4243], ["C", 0.8333, 0.6667, 0.4243], ["C", 0.8333, 0.1667, 0.4243], ["Si", 1.0, 0.5, 0.3825], ["Si", 0.1667, 0.8333, 0.3825], ["Si", 0.0, 0.0, 0.3825], ["Si", 0.1667, 0.3333, 0.3825], ["Si", 0.3333, 0.6667, 0.3825], ["Si", 0.3333, 0.1667, 0.3825], ["Si", 0.5, 0.5, 0.3825], ["Si", 0.6667, 0.8333, 0.3825], ["Si", 0.5, 1.0, 0.3825], ["Si", 0.6667, 0.3333, 0.3825], ["Si", 0.8333, 0.6667, 0.3825], ["Si", 0.8333, 0.1667, 0.3825], ["C", 0.1667, 0.6667, 0.3686], ["C", 0.3333, 0.0, 0.3686], ["C", 0.1667, 0.1667, 0.3686], ["C", 0.3333, 0.5, 0.3686], ["C", 0.5, 0.8333, 0.3686], ["C", 0.5, 0.3333, 0.3686], ["C", 0.6667, 0.6667, 0.3686], ["C", 0.8333, 0.0, 0.3686], ["C", 0.6667, 0.1667, 0.3686], ["C", 0.8333, 0.5, 0.3686], ["C", 0.0, 0.8333, 0.3686], ["C", 0.0, 0.3333, 0.3686], ["H", 0.1667, 0.6667, 0.345], ["H", 0.3333, 0.0, 0.345], ["H", 0.1667, 0.1667, 0.345], ["H", 0.3333, 0.5, 0.345], ["H", 0.5, 0.8333, 0.345], ["H", 0.5, 0.3333, 0.345], ["H", 0.6667, 0.6667, 0.345], ["H", 0.8333, 0.0, 0.345], ["H", 0.6667, 0.1667, 0.345], ["H", 0.8333, 0.5, 0.345], ["H", 0.0, 0.8333, 0.345], ["H", 0.0, 0.3333, 0.345], ["Si", 0.999, 0.4989, 0.9998], ["Si", 0.1679, 0.834, 0.998], ["Si", 0.0019, 0.0035, 0.9992], ["Si", 0.1706, 0.3347, 0.9996], ["Si", 0.332, 0.6637, 0.0005], ["Si", 0.3343, 0.1679, 0.9997], ["Si", 0.5016, 0.5024, 0.0008], ["Si", 0.666, 0.8345, 0.0002], ["Si", 0.4966, 0.9999, 0.9988], ["Si", 0.6645, 0.3347, 0.9991], ["Si", 0.8337, 0.6696, 0.9992], ["Si", 0.8327, 0.1665, 0.999], ["C", 0.1655, 0.6669, 0.013], ["C", 0.3321, 0.9994, 0.0131], ["C", 0.1679, 0.1674, 0.0137], ["C", 0.3346, 0.5002, 0.0146], ["C", 0.4989, 0.8345, 0.0133], ["C", 0.5001, 0.3344, 0.0139], ["C", 0.6683, 0.6695, 0.0139], ["C", 0.8333, 0.0012, 0.0133], ["C", 0.6654, 0.1669, 0.0124], ["C", 0.8325, 0.5008, 0.013], ["C", 0.0019, 0.835, 0.0126], ["C", 0.9998, 0.3325, 0.013], ["Si", 0.1663, 0.667, 0.0552], ["Si", 0.3328, 0.9995, 0.0552], ["Si", 0.1669, 0.1667, 0.0553], ["Si", 0.3334, 0.4998, 0.0558], ["Si", 0.4999, 0.8338, 0.0553], ["Si", 0.4999, 0.3334, 0.0555], ["Si", 0.6672, 0.6674, 0.0556], ["Si", 0.8334, 0.0004, 0.0553], ["Si", 0.6664, 0.1666, 0.055], ["Si", 0.8331, 0.5002, 0.0552], ["Si", 0.0007, 0.8337, 0.0549], ["Si", 0.9998, 0.3329, 0.0552], ["C", 0.1667, 0.5, 0.0693], ["C", 0.3333, 0.8333, 0.0693], ["C", 0.1667, 1.0, 0.0693], ["C", 0.3333, 0.3333, 0.0693], ["C", 0.5, 0.6667, 0.0693], ["C", 0.5, 0.1667, 0.0693], ["C", 0.6667, 0.5, 0.0693], ["C", 0.8333, 0.8333, 0.0693], ["C", 0.6667, 1.0, 0.0693], ["C", 0.8333, 0.3333, 0.0693], ["C", 0.0, 0.6667, 0.0693], ["C", 0.0, 0.1667, 0.0693], ["Si", 0.1667, 0.5, 0.1111], ["Si", 0.3333, 0.8333, 0.1111], ["Si", 0.1667, 1.0, 0.1111], ["Si", 0.3333, 0.3333, 0.1111], ["Si", 0.5, 0.6667, 0.1111], ["Si", 0.5, 0.1667, 0.1111], ["Si", 0.6667, 0.5, 0.1111], ["Si", 0.8333, 0.8333, 0.1111], ["Si", 0.6667, 1.0, 0.1111], ["Si", 0.8333, 0.3333, 0.1111], ["Si", 0.0, 0.6667, 0.1111], ["Si", 0.0, 0.1667, 0.1111], ["C", 0.1667, 0.6667, 0.1251], ["C", 0.3333, 0.0, 0.1251], ["C", 0.1667, 0.1667, 0.1251], ["C", 0.3333, 0.5, 0.1251], ["C", 0.5, 0.8333, 0.1251], ["C", 0.5, 0.3333, 0.1251], ["C", 0.6667, 0.6667, 0.1251], ["C", 0.8333, 0.0, 0.1251], ["C", 0.6667, 0.1667, 0.1251], ["C", 0.8333, 0.5, 0.1251], ["C", 0.0, 0.8333, 0.1251], ["C", 0.0, 0.3333, 0.1251], ["Si", 0.1667, 0.6667, 0.1667], ["Si", 0.3333, 0.0, 0.1667], ["Si", 0.1667, 0.1667, 0.1667], ["Si", 0.3333, 0.5, 0.1667], ["Si", 0.5, 0.8333, 0.1667], ["Si", 0.5, 0.3333, 0.1667], ["Si", 0.6667, 0.6667, 0.1667], ["Si", 0.8333, 0.0, 0.1667], ["Si", 0.6667, 0.1667, 0.1667], ["Si", 0.8333, 0.5, 0.1667], ["Si", 0.0, 0.8333, 0.1667], ["Si", 0.0, 0.3333, 0.1667], ["C", 1.0, 0.5, 0.1805], ["C", 0.1667, 0.8333, 0.1805], ["C", 0.0, 0.0, 0.1805], ["C", 0.1667, 0.3333, 0.1805], ["C", 0.3333, 0.6667, 0.1805], ["C", 0.3333, 0.1667, 0.1805], ["C", 0.5, 0.5, 0.1805], ["C", 0.6667, 0.8333, 0.1805], ["C", 0.5, 1.0, 0.1805], ["C", 0.6667, 0.3333, 0.1805], ["C", 0.8333, 0.6667, 0.1805], ["C", 0.8333, 0.1667, 0.1805], ["Si", 1.0, 0.5, 0.2223], ["Si", 0.1667, 0.8333, 0.2223], ["Si", 0.0, 0.0, 0.2223], ["Si", 0.1667, 0.3333, 0.2223], ["Si", 0.3333, 0.6667, 0.2223], ["Si", 0.3333, 0.1667, 0.2223], ["Si", 0.5, 0.5, 0.2223], ["Si", 0.6667, 0.8333, 0.2223], ["Si", 0.5, 1.0, 0.2223], ["Si", 0.6667, 0.3333, 0.2223], ["Si", 0.8333, 0.6667, 0.2223], ["Si", 0.8333, 0.1667, 0.2223], ["C", 0.1667, 0.6667, 0.2362], ["C", 0.3333, 0.0, 0.2362], ["C", 0.1667, 0.1667, 0.2362], ["C", 0.3333, 0.5, 0.2362], ["C", 0.5, 0.8333, 0.2362], ["C", 0.5, 0.3333, 0.2362], ["C", 0.6667, 0.6667, 0.2362], ["C", 0.8333, 0.0, 0.2362], ["C", 0.6667, 0.1667, 0.2362], ["C", 0.8333, 0.5, 0.2362], ["C", 0.0, 0.8333, 0.2362], ["C", 0.0, 0.3333, 0.2362], ["H", 0.1667, 0.6667, 0.2598], ["H", 0.3333, 0.0, 0.2598], ["H", 0.1667, 0.1667, 0.2598], ["H", 0.3333, 0.5, 0.2598], ["H", 0.5, 0.8333, 0.2598], ["H", 0.5, 0.3333, 0.2598], ["H", 0.6667, 0.6667, 0.2598], ["H", 0.8333, 0.0, 0.2598], ["H", 0.6667, 0.1667, 0.2598], ["H", 0.8333, 0.5, 0.2598], ["H", 0.0, 0.8333, 0.2598], ["H", 0.0, 0.3333, 0.2598], ["O", 0.3345, 0.6716, 0.641], ["La", 0.2548, 0.5595, 0.8121], ["O", 0.8287, 0.1668, 0.6421], ["In", 0.9018, 0.6635, 0.8024], ["O", 0.2011, 0.7055, 0.8428], ["In", 0.7568, 0.0936, 0.7414], ["O", 0.981, 0.1046, 0.9023], ["O", 0.0388, 0.0095, 0.7527], ["O", 0.9957, 0.4952, 0.9631], ["O", 0.3618, 0.182, 0.9059], ["O", 0.9979, 0.3454, 0.692], ["O", 0.1683, 0.0769, 0.8427], ["La", 0.9669, 0.4965, 0.8672], ["O", 0.769, 0.8604, 0.8366], ["O", 0.3308, 0.167, 0.6408], ["O", 0.4345, 0.4824, 0.9059], ["In", 0.1239, 0.0542, 0.7967], ["In", 0.5022, 0.1595, 0.7285], ["O", 0.4152, 0.6112, 0.8505], ["O", 0.151, 0.6652, 0.6917], ["O", 0.3285, 0.6524, 0.9647], ["La", 0.452, 0.7074, 0.7409], ["O", 0.9584, 0.2677, 0.7519], ["O", 0.4712, 0.4914, 0.7565], ["O", 0.7114, 0.8848, 0.7586], ["La", 0.632, 0.6049, 0.8643], ["O", 0.5448, 0.955, 0.8421], ["O", 0.8349, 0.5055, 0.7025], ["In", 0.3966, 0.7903, 0.8691], ["O", 0.006, 0.6589, 0.911], ["O", 0.8644, 0.6733, 0.7557], ["O", 0.32, 0.1115, 0.7631], ["O", 0.6646, 0.3326, 0.6416], ["La", 0.2159, 0.3108, 0.7388], ["La", 0.0166, 0.5316, 0.7417], ["In", 0.1751, 0.5047, 0.6689], ["O", 0.3464, 0.1701, 0.9637], ["O", 0.5098, 0.5104, 0.9647], ["O", 0.8307, 0.6738, 0.6412], ["La", 0.3779, 0.9421, 0.7934], ["O", 0.7693, 0.2876, 0.8501], ["In", 0.5506, 0.6688, 0.6715], ["La", 0.2407, 0.304, 0.8752], ["O", 0.6618, 0.8329, 0.9633], ["O", 0.9196, 0.6897, 0.8512], ["O", 0.9927, 0.5029, 0.6418], ["O", 0.5019, 0.5024, 0.6408], ["La", 0.4569, 0.3499, 0.7982], ["O", 0.2209, 0.5175, 0.7567], ["In", 0.0169, 0.2565, 0.9352], ["La", 0.912, 0.861, 0.9251], ["In", 0.7257, 0.3103, 0.8039], ["O", 0.6571, 0.3306, 0.7591], ["O", 0.828, 0.161, 0.9619], ["La", 0.8002, 0.0709, 0.8637], ["O", 0.6952, 0.5036, 0.8138], ["O", 0.497, 0.8194, 0.692], ["O", 0.6825, 0.4409, 0.9028], ["In", 0.8034, 0.339, 0.6737], ["O", 0.0869, 0.4362, 0.907], ["O", 0.6875, 0.8049, 0.9057], ["O", 0.1661, 0.3334, 0.641], ["O", 0.6603, 0.3421, 0.9626], ["In", 0.3253, 0.004, 0.9327], ["O", 0.4906, 0.9994, 0.9617], ["O", 0.6744, 0.1603, 0.7008], ["O", 0.5038, 0.1722, 0.8147], ["O", 0.4989, 0.3305, 0.7071], ["O", 0.004, 0.0122, 0.6413], ["In", 0.65, 0.9872, 0.9362], ["O", 0.4498, 0.3618, 0.8506], ["In", 0.6641, 0.0006, 0.6711], ["O", 0.1633, 0.8366, 0.6418], ["O", 0.4967, 0.9927, 0.6419], ["In", 0.1302, 0.8663, 0.8537], ["In", 0.9848, 0.274, 0.7982], ["O", 0.1873, 0.2761, 0.7925], ["In", 0.3326, 0.8418, 0.6721], ["O", 0.1751, 0.8327, 0.9607], ["In", 0.1732, 0.6389, 0.9332], ["In", 0.6613, 0.5049, 0.7337], ["In", 0.8501, 0.8511, 0.73], ["In", 0.1669, 0.9189, 0.7365], ["O", 0.8299, 0.0144, 0.701], ["O", 0.0644, 0.3397, 0.8417], ["O", 0.2144, 0.7719, 0.7538], ["In", 0.4913, 0.6549, 0.9342], ["O", 0.108, 0.854, 0.8038], ["O", 0.1816, 0.3405, 0.964], ["O", 0.3494, 0.5021, 0.6924], ["O", 0.3885, 0.7605, 0.9139], ["O", 0.5327, 0.0045, 0.7511], ["La", 0.5251, 0.1824, 0.868], ["In", 0.1652, 0.0068, 0.6689], ["In", 0.8314, 0.505, 0.9374], ["O", 0.1792, 0.1838, 0.6921], ["O", 0.2968, 0.9249, 0.8861], ["In", 0.6577, 0.8912, 0.8044], ["O", 0.6568, 0.0936, 0.8996], ["O", 0.0138, 0.8513, 0.6995], ["In", 0.3834, 0.3357, 0.6716], ["O", 0.4459, 0.7599, 0.7912], ["O", 0.6662, 0.6794, 0.709], ["O", 0.9564, 0.4772, 0.7972], ["O", 0.3198, 0.9996, 0.6992], ["In", 0.9649, 0.6687, 0.6725], ["O", 0.0001, 0.0089, 0.9633], ["In", 0.9933, 0.165, 0.6718], ["O", 0.6666, 0.8393, 0.6413], ["O", 0.7664, 0.1239, 0.7987], ["O", 0.8334, 0.6742, 0.9627], ["In", 0.4906, 0.3534, 0.934]]}, "structure_after_r2scan": {"lattice_angstrom": [[9.228, 5.328, 0.0], [-9.228, 5.328, 0.0], [0.0, 0.0, 45.309]], "sites_fractional": [["Si", 0.9966, 0.4997, 0.6052], ["Si", 0.1652, 0.8326, 0.6047], ["Si", 0.0001, 0.0008, 0.6051], ["Si", 0.1666, 0.3323, 0.6045], ["Si", 0.3337, 0.6668, 0.6045], ["Si", 0.3337, 0.167, 0.6045], ["Si", 0.5006, 0.4996, 0.6044], ["Si", 0.6666, 0.8327, 0.6048], ["Si", 0.4995, 0.9986, 0.6056], ["Si", 0.6661, 0.3331, 0.6063], ["Si", 0.832, 0.6663, 0.6061], ["Si", 0.8318, 0.1662, 0.6049], ["C", 0.1656, 0.666, 0.5915], ["C", 0.333, 0.9991, 0.5916], ["C", 0.1666, 0.1664, 0.5908], ["C", 0.3331, 0.4997, 0.5911], ["C", 0.5, 0.8331, 0.591], ["C", 0.5001, 0.3329, 0.5913], ["C", 0.6665, 0.6667, 0.5913], ["C", 0.8332, 0.0003, 0.5915], ["C", 0.6656, 0.1658, 0.5917], ["C", 0.8318, 0.5, 0.5914], ["C", 0.9994, 0.8336, 0.5916], ["C", 0.9991, 0.3332, 0.5916], ["Si", 0.1662, 0.6665, 0.5495], ["Si", 0.3333, 0.9997, 0.5495], ["Si", 0.1666, 0.1666, 0.5493], ["Si", 0.3333, 0.4999, 0.5493], ["Si", 0.5, 0.8333, 0.5494], ["Si", 0.5002, 0.3333, 0.5495], ["Si", 0.6667, 0.6666, 0.5495], ["Si", 0.8333, 0.0, 0.5495], ["Si", 0.6664, 0.1664, 0.5497], ["Si", 0.8329, 0.4999, 0.5497], ["Si", 0.9998, 0.8333, 0.5496], ["Si", 0.9995, 0.3332, 0.5495], ["C", 0.1667, 0.5, 0.5355], ["C", 0.3333, 0.8333, 0.5355], ["C", 0.1667, 1.0, 0.5355], ["C", 0.3333, 0.3333, 0.5355], ["C", 0.5, 0.6667, 0.5355], ["C", 0.5, 0.1667, 0.5355], ["C", 0.6667, 0.5, 0.5355], ["C", 0.8333, 0.8333, 0.5355], ["C", 0.6667, 1.0, 0.5355], ["C", 0.8333, 0.3333, 0.5355], ["C", 0.0, 0.6667, 0.5355], ["C", 0.0, 0.1667, 0.5355], ["Si", 0.1667, 0.5, 0.4937], ["Si", 0.3333, 0.8333, 0.4937], ["Si", 0.1667, 1.0, 0.4937], ["Si", 0.3333, 0.3333, 0.4937], ["Si", 0.5, 0.6667, 0.4937], ["Si", 0.5, 0.1667, 0.4937], ["Si", 0.6667, 0.5, 0.4937], ["Si", 0.8333, 0.8333, 0.4937], ["Si", 0.6667, 1.0, 0.4937], ["Si", 0.8333, 0.3333, 0.4937], ["Si", 0.0, 0.6667, 0.4937], ["Si", 0.0, 0.1667, 0.4937], ["C", 0.1667, 0.6667, 0.4798], ["C", 0.3333, 0.0, 0.4798], ["C", 0.1667, 0.1667, 0.4798], ["C", 0.3333, 0.5, 0.4798], ["C", 0.5, 0.8333, 0.4798], ["C", 0.5, 0.3333, 0.4798], ["C", 0.6667, 0.6667, 0.4798], ["C", 0.8333, 0.0, 0.4798], ["C", 0.6667, 0.1667, 0.4798], ["C", 0.8333, 0.5, 0.4798], ["C", 0.0, 0.8333, 0.4798], ["C", 0.0, 0.3333, 0.4798], ["Si", 0.1667, 0.6667, 0.4381], ["Si", 0.3333, 0.0, 0.4381], ["Si", 0.1667, 0.1667, 0.4381], ["Si", 0.3333, 0.5, 0.4381], ["Si", 0.5, 0.8333, 0.4381], ["Si", 0.5, 0.3333, 0.4381], ["Si", 0.6667, 0.6667, 0.4381], ["Si", 0.8333, 0.0, 0.4381], ["Si", 0.6667, 0.1667, 0.4381], ["Si", 0.8333, 0.5, 0.4381], ["Si", 0.0, 0.8333, 0.4381], ["Si", 0.0, 0.3333, 0.4381], ["C", 1.0, 0.5, 0.4243], ["C", 0.1667, 0.8333, 0.4243], ["C", 0.0, 0.0, 0.4243], ["C", 0.1667, 0.3333, 0.4243], ["C", 0.3333, 0.6667, 0.4243], ["C", 0.3333, 0.1667, 0.4243], ["C", 0.5, 0.5, 0.4243], ["C", 0.6667, 0.8333, 0.4243], ["C", 0.5, 1.0, 0.4243], ["C", 0.6667, 0.3333, 0.4243], ["C", 0.8333, 0.6667, 0.4243], ["C", 0.8333, 0.1667, 0.4243], ["Si", 1.0, 0.5, 0.3825], ["Si", 0.1667, 0.8333, 0.3825], ["Si", 0.0, 0.0, 0.3825], ["Si", 0.1667, 0.3333, 0.3825], ["Si", 0.3333, 0.6667, 0.3825], ["Si", 0.3333, 0.1667, 0.3825], ["Si", 0.5, 0.5, 0.3825], ["Si", 0.6667, 0.8333, 0.3825], ["Si", 0.5, 1.0, 0.3825], ["Si", 0.6667, 0.3333, 0.3825], ["Si", 0.8333, 0.6667, 0.3825], ["Si", 0.8333, 0.1667, 0.3825], ["C", 0.1667, 0.6667, 0.3686], ["C", 0.3333, 0.0, 0.3686], ["C", 0.1667, 0.1667, 0.3686], ["C", 0.3333, 0.5, 0.3686], ["C", 0.5, 0.8333, 0.3686], ["C", 0.5, 0.3333, 0.3686], ["C", 0.6667, 0.6667, 0.3686], ["C", 0.8333, 0.0, 0.3686], ["C", 0.6667, 0.1667, 0.3686], ["C", 0.8333, 0.5, 0.3686], ["C", 0.0, 0.8333, 0.3686], ["C", 0.0, 0.3333, 0.3686], ["H", 0.1667, 0.6667, 0.345], ["H", 0.3333, 0.0, 0.345], ["H", 0.1667, 0.1667, 0.345], ["H", 0.3333, 0.5, 0.345], ["H", 0.5, 0.8333, 0.345], ["H", 0.5, 0.3333, 0.345], ["H", 0.6667, 0.6667, 0.345], ["H", 0.8333, 0.0, 0.345], ["H", 0.6667, 0.1667, 0.345], ["H", 0.8333, 0.5, 0.345], ["H", 0.0, 0.8333, 0.345], ["H", 0.0, 0.3333, 0.345], ["Si", 0.9998, 0.4978, 0.0003], ["Si", 0.1667, 0.8324, 0.9982], ["Si", 0.0006, 0.0025, 0.9989], ["Si", 0.1711, 0.3346, 0.0002], ["Si", 0.3329, 0.6631, 0.0004], ["Si", 0.3331, 0.1656, 1.0], ["Si", 0.501, 0.5, 0.0009], ["Si", 0.6656, 0.8325, 0.0], ["Si", 0.4958, 0.9982, 0.9998], ["Si", 0.6645, 0.3326, 0.9997], ["Si", 0.8333, 0.6663, 0.9992], ["Si", 0.8336, 0.1667, 0.0001], ["C", 0.1663, 0.6662, 0.0131], ["C", 0.3312, 0.9978, 0.0135], ["C", 0.1671, 0.166, 0.0138], ["C", 0.3352, 0.4999, 0.0147], ["C", 0.4993, 0.8332, 0.0134], ["C", 0.4994, 0.3324, 0.0141], ["C", 0.6681, 0.6678, 0.0136], ["C", 0.8325, 0.9996, 0.0134], ["C", 0.6653, 0.1653, 0.0129], ["C", 0.8327, 0.4991, 0.0134], ["C", 0.0006, 0.8339, 0.0124], ["C", 0.0007, 0.3321, 0.0136], ["Si", 0.1665, 0.6668, 0.0552], ["Si", 0.3325, 0.9991, 0.0553], ["Si", 0.1667, 0.1664, 0.0553], ["Si", 0.3336, 0.4997, 0.0558], ["Si", 0.4999, 0.8334, 0.0554], ["Si", 0.4997, 0.3331, 0.0556], ["Si", 0.6672, 0.6672, 0.0554], ["Si", 0.8332, 0.9998, 0.0553], ["Si", 0.6663, 0.1663, 0.0552], ["Si", 0.8331, 0.4999, 0.0553], ["Si", 0.0004, 0.8336, 0.0548], ["Si", 0.0, 0.3328, 0.0554], ["C", 0.1667, 0.5, 0.0693], ["C", 0.3333, 0.8333, 0.0693], ["C", 0.1667, 1.0, 0.0693], ["C", 0.3333, 0.3333, 0.0693], ["C", 0.5, 0.6667, 0.0693], ["C", 0.5, 0.1667, 0.0693], ["C", 0.6667, 0.5, 0.0693], ["C", 0.8333, 0.8333, 0.0693], ["C", 0.6667, 1.0, 0.0693], ["C", 0.8333, 0.3333, 0.0693], ["C", 0.0, 0.6667, 0.0693], ["C", 0.0, 0.1667, 0.0693], ["Si", 0.1667, 0.5, 0.1111], ["Si", 0.3333, 0.8333, 0.1111], ["Si", 0.1667, 1.0, 0.1111], ["Si", 0.3333, 0.3333, 0.1111], ["Si", 0.5, 0.6667, 0.1111], ["Si", 0.5, 0.1667, 0.1111], ["Si", 0.6667, 0.5, 0.1111], ["Si", 0.8333, 0.8333, 0.1111], ["Si", 0.6667, 1.0, 0.1111], ["Si", 0.8333, 0.3333, 0.1111], ["Si", 0.0, 0.6667, 0.1111], ["Si", 0.0, 0.1667, 0.1111], ["C", 0.1667, 0.6667, 0.1251], ["C", 0.3333, 0.0, 0.1251], ["C", 0.1667, 0.1667, 0.1251], ["C", 0.3333, 0.5, 0.1251], ["C", 0.5, 0.8333, 0.1251], ["C", 0.5, 0.3333, 0.1251], ["C", 0.6667, 0.6667, 0.1251], ["C", 0.8333, 0.0, 0.1251], ["C", 0.6667, 0.1667, 0.1251], ["C", 0.8333, 0.5, 0.1251], ["C", 0.0, 0.8333, 0.1251], ["C", 0.0, 0.3333, 0.1251], ["Si", 0.1667, 0.6667, 0.1667], ["Si", 0.3333, 0.0, 0.1667], ["Si", 0.1667, 0.1667, 0.1667], ["Si", 0.3333, 0.5, 0.1667], ["Si", 0.5, 0.8333, 0.1667], ["Si", 0.5, 0.3333, 0.1667], ["Si", 0.6667, 0.6667, 0.1667], ["Si", 0.8333, 0.0, 0.1667], ["Si", 0.6667, 0.1667, 0.1667], ["Si", 0.8333, 0.5, 0.1667], ["Si", 0.0, 0.8333, 0.1667], ["Si", 0.0, 0.3333, 0.1667], ["C", 1.0, 0.5, 0.1805], ["C", 0.1667, 0.8333, 0.1805], ["C", 0.0, 0.0, 0.1805], ["C", 0.1667, 0.3333, 0.1805], ["C", 0.3333, 0.6667, 0.1805], ["C", 0.3333, 0.1667, 0.1805], ["C", 0.5, 0.5, 0.1805], ["C", 0.6667, 0.8333, 0.1805], ["C", 0.5, 1.0, 0.1805], ["C", 0.6667, 0.3333, 0.1805], ["C", 0.8333, 0.6667, 0.1805], ["C", 0.8333, 0.1667, 0.1805], ["Si", 1.0, 0.5, 0.2223], ["Si", 0.1667, 0.8333, 0.2223], ["Si", 0.0, 0.0, 0.2223], ["Si", 0.1667, 0.3333, 0.2223], ["Si", 0.3333, 0.6667, 0.2223], ["Si", 0.3333, 0.1667, 0.2223], ["Si", 0.5, 0.5, 0.2223], ["Si", 0.6667, 0.8333, 0.2223], ["Si", 0.5, 1.0, 0.2223], ["Si", 0.6667, 0.3333, 0.2223], ["Si", 0.8333, 0.6667, 0.2223], ["Si", 0.8333, 0.1667, 0.2223], ["C", 0.1667, 0.6667, 0.2362], ["C", 0.3333, 0.0, 0.2362], ["C", 0.1667, 0.1667, 0.2362], ["C", 0.3333, 0.5, 0.2362], ["C", 0.5, 0.8333, 0.2362], ["C", 0.5, 0.3333, 0.2362], ["C", 0.6667, 0.6667, 0.2362], ["C", 0.8333, 0.0, 0.2362], ["C", 0.6667, 0.1667, 0.2362], ["C", 0.8333, 0.5, 0.2362], ["C", 0.0, 0.8333, 0.2362], ["C", 0.0, 0.3333, 0.2362], ["H", 0.1667, 0.6667, 0.2598], ["H", 0.3333, 0.0, 0.2598], ["H", 0.1667, 0.1667, 0.2598], ["H", 0.3333, 0.5, 0.2598], ["H", 0.5, 0.8333, 0.2598], ["H", 0.5, 0.3333, 0.2598], ["H", 0.6667, 0.6667, 0.2598], ["H", 0.8333, 0.0, 0.2598], ["H", 0.6667, 0.1667, 0.2598], ["H", 0.8333, 0.5, 0.2598], ["H", 0.0, 0.8333, 0.2598], ["H", 0.0, 0.3333, 0.2598], ["O", 0.3355, 0.6684, 0.641], ["La", 0.2808, 0.546, 0.8118], ["O", 0.8306, 0.1654, 0.6421], ["In", 0.9066, 0.647, 0.802], ["O", 0.2201, 0.694, 0.8418], ["In", 0.7626, 0.088, 0.7395], ["O", 0.99, 0.0894, 0.902], ["O", 0.0404, 0.9988, 0.7546], ["O", 0.9977, 0.493, 0.9639], ["O", 0.3639, 0.1628, 0.9066], ["O", 0.0, 0.3422, 0.6917], ["O", 0.1644, 0.0558, 0.8471], ["La", 0.9845, 0.4888, 0.866], ["O", 0.8621, 0.9333, 0.8237], ["O", 0.332, 0.1644, 0.6409], ["O", 0.4287, 0.458, 0.9066], ["In", 0.0668, 0.0168, 0.8031], ["In", 0.5065, 0.1503, 0.7274], ["O", 0.4433, 0.604, 0.8493], ["O", 0.1546, 0.6593, 0.6918], ["O", 0.3355, 0.6547, 0.9646], ["La", 0.4608, 0.6946, 0.7404], ["O", 0.9672, 0.2589, 0.7505], ["O", 0.4746, 0.4789, 0.7591], ["O", 0.7172, 0.8791, 0.7574], ["La", 0.6339, 0.5637, 0.8662], ["O", 0.5881, 0.9376, 0.8439], ["O", 0.8384, 0.5003, 0.7023], ["In", 0.4167, 0.7788, 0.868], ["O", 0.013, 0.6458, 0.9112], ["O", 0.8663, 0.6619, 0.7561], ["O", 0.3347, 0.1086, 0.7595], ["O", 0.6625, 0.3303, 0.6418], ["La", 0.221, 0.292, 0.7399], ["La", 0.0237, 0.5227, 0.7404], ["In", 0.18, 0.5, 0.6688], ["O", 0.342, 0.1621, 0.9641], ["O", 0.51, 0.503, 0.9649], ["O", 0.8294, 0.6703, 0.6418], ["La", 0.3715, 0.9252, 0.7903], ["O", 0.7782, 0.2819, 0.8513], ["In", 0.5592, 0.6655, 0.6715], ["La", 0.2401, 0.2756, 0.8754], ["O", 0.6612, 0.8306, 0.9629], ["O", 0.9277, 0.6762, 0.8513], ["O", 0.9942, 0.5004, 0.6418], ["O", 0.5019, 0.4991, 0.6408], ["La", 0.4516, 0.3173, 0.7977], ["O", 0.2274, 0.5055, 0.7585], ["In", 0.0202, 0.2282, 0.9368], ["La", 0.9258, 0.8458, 0.9248], ["In", 0.7292, 0.2997, 0.804], ["O", 0.6594, 0.3192, 0.7595], ["O", 0.8317, 0.165, 0.963], ["La", 0.8297, 0.087, 0.8621], ["O", 0.6973, 0.4853, 0.8149], ["O", 0.5022, 0.8141, 0.6921], ["O", 0.6782, 0.4143, 0.9037], ["In", 0.806, 0.3353, 0.6726], ["O", 0.0745, 0.4077, 0.9079], ["O", 0.7016, 0.7499, 0.9057], ["O", 0.1674, 0.33, 0.641], ["O", 0.6607, 0.3356, 0.9633], ["In", 0.3232, 0.9896, 0.9335], ["O", 0.4889, 0.996, 0.9627], ["O", 0.6795, 0.1564, 0.7002], ["O", 0.5069, 0.1457, 0.8158], ["O", 0.502, 0.3257, 0.7076], ["O", 0.0053, 0.0086, 0.6415], ["In", 0.6561, 0.9955, 0.9394], ["O", 0.4502, 0.333, 0.851], ["In", 0.6665, 0.9958, 0.6702], ["O", 0.1638, 0.8316, 0.6419], ["O", 0.4983, 0.9902, 0.642], ["In", 0.1428, 0.8506, 0.8536], ["In", 0.9959, 0.2732, 0.7965], ["O", 0.1862, 0.2502, 0.7944], ["In", 0.3359, 0.8354, 0.6718], ["O", 0.1697, 0.8302, 0.9611], ["In", 0.1748, 0.6105, 0.9328], ["In", 0.6661, 0.4952, 0.7343], ["In", 0.8558, 0.8447, 0.7295], ["In", 0.1705, 0.917, 0.7362], ["O", 0.8337, 0.0077, 0.7002], ["O", 0.0701, 0.3278, 0.8418], ["O", 0.211, 0.7622, 0.7531], ["In", 0.5028, 0.6451, 0.9332], ["O", 0.1116, 0.8455, 0.8048], ["O", 0.1837, 0.3436, 0.9646], ["O", 0.3547, 0.4982, 0.693], ["O", 0.388, 0.7318, 0.912], ["O", 0.5391, 0.9945, 0.7502], ["La", 0.5314, 0.1646, 0.8692], ["In", 0.1677, 0.0023, 0.6684], ["In", 0.8337, 0.4924, 0.9374], ["O", 0.1824, 0.1787, 0.6923], ["O", 0.3171, 0.9152, 0.8847], ["In", 0.6755, 0.8987, 0.8026], ["O", 0.6695, 0.0774, 0.9], ["O", 0.0166, 0.8456, 0.6995], ["In", 0.3894, 0.332, 0.6717], ["O", 0.4599, 0.7577, 0.7915], ["O", 0.6661, 0.6709, 0.7103], ["O", 0.962, 0.4671, 0.7973], ["O", 0.3221, 0.9925, 0.6984], ["In", 0.9684, 0.6636, 0.6719], ["O", 0.9975, 0.0115, 0.9629], ["In", 0.9971, 0.1626, 0.6715], ["O", 0.6688, 0.8358, 0.6412], ["O", 0.7767, 0.1289, 0.7981], ["O", 0.8346, 0.6647, 0.9627], ["In", 0.4886, 0.3384, 0.9353]]}, "definitions": "The barrier for holes is the channel's valence edge less the insulator's, and that for electrons is the insulator's conduction edge less the channel's. By our own rule, the glass's valence edge passes over one filled level for every 20 anions, which in oxides usually puts it 0.2 to 0.7 eV under the highest, and with nitrogen can put it further. Its conduction edge passes over up to as many empty levels that are spread over fewer than ten atoms.", "run_times": ["r²SCAN and HSE06 on the channel's crystal (8 atoms): 8 s on 16 vCPUs (Intel Xeon).", "melt, quench and vibrations of the glass with PET-MAD, 6 runs (110 atoms): 1,729 to 2,575 s each on 4 vCPUs (AMD EPYC).", "r²SCAN relaxation of the glass in the DFT code, 6 runs (110 atoms): 214 to 796 s each on 16 vCPUs (AMD EPYC, Intel Xeon).", "levels of the glass in the DFT code, once with HSE06 and twice with dielectric-dependent PBE0, 6 runs (110 atoms): 312 to 891 s each on 16 vCPUs (AMD EPYC, Intel Xeon).", "melt and quench of the insulator on the channel with PET-MAD, 10 runs (280 atoms): 978 to 2,287 s each on 16 vCPUs (AMD EPYC).", "r²SCAN relaxation of the stack in the DFT code, 10 runs (376 atoms): 266 to 1,070 s each on 16 vCPUs (AMD EPYC, Intel Xeon)."]}